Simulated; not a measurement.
{"series": "Metals through monolayer 1H-TaS₂ with no defect", "what_changes": "the metal", "about": "These values are gathered from the members' own records, and the series may have further members that aren't given here. A pair of members is compared in the methods that have both. The methods disagree on it if two put it in opposite orders, each by more than any stated margin, and it's otherwise too close to tell if one is within that margin. Signs are counted likewise. A percentage is null where the mean size is within the margin. Agreement between methods doesn't show that they're right.", "quantities": [{"quantity": "the barrier for one neutral atom to pass through, from where it lands on the upper face (0 where it falls into the opening; a low one can hide a deep trap, as it leaves out the energy to get away), in eV", "methods_and_checks": ["Plane-wave PAW DFT in our DFT code, on a neutral, free-standing sheet. r²SCAN+rVV10 (in TaS₂ and NbS₂, rev-vdW-DF2) relaxed the minima and paths, which the learned potential PET-MAD-S 1.6 proposed, and the other functionals are single points at its structures. The barriers are unchecked, as we found no measured one for a metal's passage through a known opening. Against related measurements, mostly on supported sheets or bulk crystals, r²SCAN+rVV10 missed two of our marks. Taking a top under the free atom's energy plus 0.3 eV as passable, it gave 4 of 5 reported outcomes (3 of them inferred with DFT's help), but not the only one that was blocked, Au at bilayer silica. For K on graphene it gave a binding 46% (0.46 eV) stronger, and a height just over 7% lower, than those on graphite, against marks of 25% and 7%. It met our marks on 6 bond lengths in graphene's holes (1.2% off on average; 4 are EXAFS fits of N-doped carbon powders) and on adatoms' sites and magnetism (5 of 6 right, but not Co's site). The search can miss a lower path or minimum. A second one, with other random starts and twice the effort, moved 5 of 58 random cases' barriers by over 0.1 eV: one down by 0.4 eV (53%), and four up by 8 to 14%. Another learned potential led DFT to a barrier over 0.1 eV lower in 2 of 27 (by 4 to 5%), and to such a deeper minimum in 1 of 28 (by 7% of its binding). Cells about twice as large moved 10 barriers by 0.05 eV on average (1.5% of their mean, but 45% of the smallest), and their binding energies by up to 7%, though the cases that depend most on the k-mesh weren't among them. In 4 cases VASP, on the same structures, differed by up to 0.02 eV in the barrier (at most 8%) and up to 0.13 eV in the binding energy (29% of that one)."], "members": [{"member": "Li", "rev-vdW-DF2": 4.38, "r²SCAN+rVV10": 4.73, "RPBE": 4.41}, {"member": "Na", "rev-vdW-DF2": 5.85, "r²SCAN+rVV10": 6.13, "RPBE": 5.59}, {"member": "Mg", "rev-vdW-DF2": 4.23, "r²SCAN+rVV10": 4.47, "RPBE": 3.98}, {"member": "Al", "rev-vdW-DF2": 3.32, "r²SCAN+rVV10": 3.49, "RPBE": 3.12}, {"member": "K", "rev-vdW-DF2": 8.02, "r²SCAN+rVV10": 8.51, "RPBE": 8.18}, {"member": "Ca", "rev-vdW-DF2": 5.25, "r²SCAN+rVV10": 5.49, "RPBE": 5.23}, {"member": "Sc", "rev-vdW-DF2": 4.32, "r²SCAN+rVV10": 4.54, "RPBE": 4.1}, {"member": "Ti", "rev-vdW-DF2": 3.58, "r²SCAN+rVV10": 3.84, "RPBE": 3.64}, {"member": "V", "rev-vdW-DF2": 2.91, "r²SCAN+rVV10": 3.23, "RPBE": 2.98}, {"member": "Cr", "note": "In rev-vdW-DF2 the cell's moment is 3 μB at the upper landing and 1 at the top, so the barrier assumes that the spin changes freely on the way.", "rev-vdW-DF2": 2.99, "r²SCAN+rVV10": 3.73, "RPBE": 3.15}, {"member": "Mn", "note": "In rev-vdW-DF2 the cell's moment is 4 μB at the upper landing and 0 at the top, so the barrier assumes that the spin changes freely on the way.", "rev-vdW-DF2": 2.9, "r²SCAN+rVV10": 3.9, "RPBE": 3.31}, {"member": "Fe", "note": "In rev-vdW-DF2 the cell's moment is 5 μB at the upper landing and 1 at the top, so the barrier assumes that the spin changes freely on the way.", "rev-vdW-DF2": 2.34, "r²SCAN+rVV10": 2.85, "RPBE": 2.63}, {"member": "Co", "note": "In rev-vdW-DF2 the cell's moment is 2 μB at the upper landing and 1 at the top, so the barrier assumes that the spin changes freely on the way.", "rev-vdW-DF2": 2.15, "r²SCAN+rVV10": 2.46, "RPBE": 2.38}, {"member": "Ni", "note": "In rev-vdW-DF2 the cell's moment is 0 μB at the upper landing and 1 at the top, so the barrier assumes that the spin changes freely on the way.", "rev-vdW-DF2": 2.66, "r²SCAN+rVV10": 2.83, "RPBE": 2.83}, {"member": "Cu", "rev-vdW-DF2": 3.14, "r²SCAN+rVV10": 3.29, "RPBE": 3.27}, {"member": "Zn", "rev-vdW-DF2": 3.49, "r²SCAN+rVV10": 3.47, "RPBE": 3.55}, {"member": "Ga", "rev-vdW-DF2": 4.68, "r²SCAN+rVV10": 4.78, "RPBE": 4.74}, {"member": "Sr", "rev-vdW-DF2": 6.52, "r²SCAN+rVV10": 6.8, "RPBE": 6.56}, {"member": "Y", "rev-vdW-DF2": 3.97, "r²SCAN+rVV10": 4.09, "RPBE": 3.95}, {"member": "Zr", "rev-vdW-DF2": 3.92, "r²SCAN+rVV10": 4.2, "RPBE": 3.93}, {"member": "Nb", "rev-vdW-DF2": 2.93, "r²SCAN+rVV10": 3.23, "RPBE": 2.99}, {"member": "Mo", "note": "A trap lies on the path, out of which the atom has to climb about 2.5 eV in rev-vdW-DF2, more than the barrier from above.", "rev-vdW-DF2": 2.25, "r²SCAN+rVV10": 2.41, "RPBE": 2.14}, {"member": "Ru", "note": "A trap lies on the path, out of which the atom has to climb about 2.9 eV in rev-vdW-DF2, more than the barrier from above.", "rev-vdW-DF2": 2.12, "r²SCAN+rVV10": 2.41, "RPBE": 2.24}, {"member": "Rh", "note": "A trap lies on the path, out of which the atom has to climb about 2.7 eV in rev-vdW-DF2, more than the barrier from above.", "rev-vdW-DF2": 2.28, "r²SCAN+rVV10": 2.44, "RPBE": 2.47}, {"member": "Pd", "rev-vdW-DF2": 3.2, "r²SCAN+rVV10": 3.47, "RPBE": 3.43}, {"member": "Ag", "rev-vdW-DF2": 4.22, "r²SCAN+rVV10": 4.5, "RPBE": 4.26}, {"member": "Cd", "rev-vdW-DF2": 4.31, "r²SCAN+rVV10": 4.41, "RPBE": 4.45}, {"member": "In", "rev-vdW-DF2": 5.58, "r²SCAN+rVV10": 5.72, "RPBE": 5.55}, {"member": "Sn", "rev-vdW-DF2": 5.87, "r²SCAN+rVV10": 6.15, "RPBE": 5.96}, {"member": "Sb", "rev-vdW-DF2": 4.98, "r²SCAN+rVV10": 5.12, "RPBE": 4.99}, {"member": "Cs", "rev-vdW-DF2": 12.14, "r²SCAN+rVV10": 13.02, "RPBE": 12.94}, {"member": "Hf", "r²SCAN+rVV10": 3.75}, {"member": "Ta", "rev-vdW-DF2": 2.69, "r²SCAN+rVV10": 2.94, "RPBE": 2.7}, {"member": "W", "rev-vdW-DF2": 1.96, "r²SCAN+rVV10": 2.09, "RPBE": 1.79}, {"member": "Re", "rev-vdW-DF2": 2.78, "r²SCAN+rVV10": 2.98, "RPBE": 2.82}, {"member": "Ir", "note": "A trap lies on the path, out of which the atom has to climb about 3.0 eV in rev-vdW-DF2, more than the barrier from above.", "rev-vdW-DF2": 2.2, "r²SCAN+rVV10": 2.44, "RPBE": 2.41}, {"member": "Pt", "rev-vdW-DF2": 2.31, "r²SCAN+rVV10": 2.45, "RPBE": 2.49}, {"member": "Au", "rev-vdW-DF2": 3.33, "r²SCAN+rVV10": 3.53, "RPBE": 3.43}, {"member": "Pb", "rev-vdW-DF2": 6.4, "r²SCAN+rVV10": 6.68, "RPBE": 6.47}, {"member": "Bi", "rev-vdW-DF2": 5.7, "r²SCAN+rVV10": 5.94, "RPBE": 5.71}]}, {"quantity": "the atom's binding energy in the deepest minimum that was found at the opening with the sheet's atoms in their places, from the free atom (positive where it binds), in eV", "methods_and_checks": ["Plane-wave PAW DFT in our DFT code, on a neutral, free-standing sheet. r²SCAN+rVV10 (in TaS₂ and NbS₂, rev-vdW-DF2) relaxed the minima and paths, which the learned potential PET-MAD-S 1.6 proposed, and the other functionals are single points at its structures. The barriers are unchecked, as we found no measured one for a metal's passage through a known opening. Against related measurements, mostly on supported sheets or bulk crystals, r²SCAN+rVV10 missed two of our marks. Taking a top under the free atom's energy plus 0.3 eV as passable, it gave 4 of 5 reported outcomes (3 of them inferred with DFT's help), but not the only one that was blocked, Au at bilayer silica. For K on graphene it gave a binding 46% (0.46 eV) stronger, and a height just over 7% lower, than those on graphite, against marks of 25% and 7%. It met our marks on 6 bond lengths in graphene's holes (1.2% off on average; 4 are EXAFS fits of N-doped carbon powders) and on adatoms' sites and magnetism (5 of 6 right, but not Co's site). The search can miss a lower path or minimum. A second one, with other random starts and twice the effort, moved 5 of 58 random cases' barriers by over 0.1 eV: one down by 0.4 eV (53%), and four up by 8 to 14%. Another learned potential led DFT to a barrier over 0.1 eV lower in 2 of 27 (by 4 to 5%), and to such a deeper minimum in 1 of 28 (by 7% of its binding). Cells about twice as large moved 10 barriers by 0.05 eV on average (1.5% of their mean, but 45% of the smallest), and their binding energies by up to 7%, though the cases that depend most on the k-mesh weren't among them. In 4 cases VASP, on the same structures, differed by up to 0.02 eV in the barrier (at most 8%) and up to 0.13 eV in the binding energy (29% of that one)."], "members": [{"member": "Li", "rev-vdW-DF2": 3.59, "r²SCAN+rVV10": 3.52, "RPBE": 3.26}, {"member": "Na", "rev-vdW-DF2": 3.02, "r²SCAN+rVV10": 3.09, "RPBE": 2.7}, {"member": "Mg", "rev-vdW-DF2": 2.5, "RPBE": 2.05}, {"member": "Al", "rev-vdW-DF2": 3.43, "r²SCAN+rVV10": 3.4, "RPBE": 2.91}, {"member": "K", "r²SCAN+rVV10": 3.51, "RPBE": 3.0}, {"member": "Ca", "rev-vdW-DF2": 4.81, "r²SCAN+rVV10": 4.99, "RPBE": 4.18}, {"member": "Sc", "rev-vdW-DF2": 6.4, "r²SCAN+rVV10": 6.27, "RPBE": 5.66}, {"member": "Ti", "rev-vdW-DF2": 6.58, "r²SCAN+rVV10": 5.79, "RPBE": 5.79}, {"member": "V", "rev-vdW-DF2": 5.47, "r²SCAN+rVV10": 4.54, "RPBE": 4.63}, {"member": "Cr", "rev-vdW-DF2": 3.63, "r²SCAN+rVV10": 3.07, "RPBE": 2.88}, {"member": "Mn", "rev-vdW-DF2": 3.62, "r²SCAN+rVV10": 3.35, "RPBE": 2.99}, {"member": "Fe", "rev-vdW-DF2": 4.33, "r²SCAN+rVV10": 3.96, "RPBE": 3.55}, {"member": "Co", "rev-vdW-DF2": 4.4, "r²SCAN+rVV10": 3.8, "RPBE": 3.48}, {"member": "Ni", "rev-vdW-DF2": 4.31, "r²SCAN+rVV10": 4.0, "RPBE": 3.45}, {"member": "Cu", "rev-vdW-DF2": 3.06, "r²SCAN+rVV10": 3.24, "RPBE": 2.45}, {"member": "Zn", "rev-vdW-DF2": 0.79, "RPBE": 0.26}, {"member": "Ga", "rev-vdW-DF2": 3.24, "r²SCAN+rVV10": 3.06, "RPBE": 2.68}, {"member": "Sr", "rev-vdW-DF2": 4.74, "r²SCAN+rVV10": 5.0, "RPBE": 4.11}, {"member": "Y", "rev-vdW-DF2": 6.66, "r²SCAN+rVV10": 6.52, "RPBE": 5.87}, {"member": "Zr", "rev-vdW-DF2": 7.47, "r²SCAN+rVV10": 6.79, "RPBE": 6.55}, {"member": "Nb", "rev-vdW-DF2": 6.88, "r²SCAN+rVV10": 5.94, "RPBE": 5.81}, {"member": "Mo", "rev-vdW-DF2": 5.22, "RPBE": 4.01}, {"member": "Ru", "rev-vdW-DF2": 6.06, "r²SCAN+rVV10": 5.17, "RPBE": 4.89}, {"member": "Rh", "rev-vdW-DF2": 5.07, "r²SCAN+rVV10": 4.44, "RPBE": 3.95}, {"member": "Pd", "rev-vdW-DF2": 3.13, "r²SCAN+rVV10": 3.15, "RPBE": 2.3}, {"member": "Ag", "rev-vdW-DF2": 2.03, "RPBE": 1.35}, {"member": "Cd", "rev-vdW-DF2": 0.51, "r²SCAN+rVV10": 0.62, "RPBE": 0.01}, {"member": "In", "rev-vdW-DF2": 3.19, "r²SCAN+rVV10": 3.04, "RPBE": 2.58}, {"member": "Sn", "rev-vdW-DF2": 3.88, "RPBE": 3.11}, {"member": "Sb", "rev-vdW-DF2": 2.46, "RPBE": 1.57}, {"member": "Cs", "rev-vdW-DF2": 3.61, "r²SCAN+rVV10": 3.72, "RPBE": 3.13}, {"member": "Hf", "rev-vdW-DF2": 7.15, "r²SCAN+rVV10": 7.02, "RPBE": 6.29}, {"member": "Ta", "rev-vdW-DF2": 7.34, "r²SCAN+rVV10": 6.95, "RPBE": 6.38}, {"member": "W", "rev-vdW-DF2": 6.85, "r²SCAN+rVV10": 5.89, "RPBE": 5.68}, {"member": "Re", "rev-vdW-DF2": 6.23, "r²SCAN+rVV10": 5.55, "RPBE": 5.11}, {"member": "Ir", "rev-vdW-DF2": 6.46, "r²SCAN+rVV10": 5.97, "RPBE": 5.32}, {"member": "Pt", "rev-vdW-DF2": 4.17, "r²SCAN+rVV10": 3.95, "RPBE": 2.99}, {"member": "Au", "rev-vdW-DF2": 1.77, "RPBE": 0.93}, {"member": "Pb", "rev-vdW-DF2": 3.78, "RPBE": 3.0}, {"member": "Bi", "rev-vdW-DF2": 2.37, "RPBE": 1.44}]}]}